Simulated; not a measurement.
{"material": "amorphous As₁₉Sb₁₂Si₉Se₄₁.₄Te₁₈.₆", "family": "chalcogenide glasses", "design": {"Ge": 0, "As": 19, "Sb": 12, "Si": 9, "Ga": 0, "chalcogens": {"Se": 69, "Te": 31}}, "nominal_atomic_percent": {"As": 19, "Sb": 12, "Si": 9, "Se": 41.4, "Te": 18.6}, "method": "One small cell of this glass, which a learned potential quenched from the melt. r²SCAN-D3 in the DFT code relaxed the atoms without spin, in a cell whose volume the potential had set, and HSE06 was run on the result. A gap lies between a cell's highest filled and lowest empty levels at Γ. The gap without tail states leaves about four orbitals per hundred atoms out of each band. The formation energy is from the elements' crystals, with no correction. The quench is many orders of magnitude faster than any real melt's, and the glass has no hydrogen or pores, so a deposited film may be denser or lighter. This composition may crystallise or unmix when it is really melted. In tests r²SCAN-D3 lowered the potential's resting cells by 20 to 75 meV/atom, so the potential's structures are approximate. No glass with Sb and without Ge was compared with measurements. In such selenides this potential has given Sb four Se at 2.72 Å, where measured Ge–Ga–Sb–Se glasses have three at 2.58 Å, so this network may be its artefact.", "check_against_measurements": "None of these values has been checked against measurements.", "atoms_in_the_cell": {"As": 16, "Sb": 10, "Se": 34, "Si": 7, "Te": 15}, "shows_crystalline_order": false, "formation_energy_ev_per_atom": -0.114, "r2scan_gap_ev": 0.783, "r2scan_gap_without_tail_states_ev": 1.559, "hse06_gap_ev": 1.182, "hse06_gap_without_tail_states_ev": 2.004, "relaxation": {"converged": true, "steps": 27, "energy_change_ev": -2.241, "largest_force_left_ev_per_angstrom": 0.028}, "structure_from_the_learned_potential": {"cubic_cell_side_angstrom": 13.834, "positions_angstrom": {"As": [[12.151, 2.375, 3.697], [3.926, 1.77, 10.715], [5.691, 1.291, 0.296], [11.425, 13.438, 8.607], [6.84, 1.594, 2.508], [6.377, 5.06, 1.108], [12.116, 9.268, 4.329], [1.812, 5.428, 10.195], [7.089, 6.741, 13.2], [12.396, 0.365, 5.191], [7.872, 10.851, 5.558], [11.464, 5.933, 8.162], [2.762, 6.202, 12.341], [7.981, 6.09, 6.626], [13.421, 5.235, 11.193], [8.535, 6.575, 10.083]], "Sb": [[1.979, 8.798, 12.925], [11.716, 7.902, 13.179], [9.837, 0.225, 1.333], [9.185, 10.411, 13.751], [10.374, 1.767, 11.544], [3.515, 1.711, 7.158], [2.636, 10.821, 8.906], [2.917, 10.057, 2.851], [10.55, 5.795, 3.519], [0.484, 3.049, 12.471]], "Se": [[8.83, 2.614, 1.616], [2.078, 12.984, 12.255], [1.653, 3.496, 6.661], [10.256, 7.92, 4.976], [4.286, 3.705, 3.925], [10.789, 7.504, 9.87], [1.911, 10.105, 5.23], [4.637, 11.774, 7.408], [4.96, 3.154, 9.064], [7.884, 9.571, 11.643], [4.72, 11.735, 3.715], [5.024, 7.4, 5.043], [1.389, 11.968, 1.896], [5.428, 3.549, 13.319], [9.947, 0.148, 5.29], [9.024, 13.7, 12.726], [8.82, 5.392, 12.178], [2.025, 13.705, 5.558], [12.451, 4.042, 9.36], [1.765, 4.682, 0.185], [3.108, 8.352, 8.25], [10.938, 11.061, 3.111], [11.508, 10.412, 12.633], [4.357, 10.279, 10.786], [3.49, 1.122, 1.341], [0.364, 9.007, 10.854], [1.703, 6.08, 3.928], [2.269, 0.808, 9.241], [7.64, 13.15, 2.385], [4.537, 6.63, 1.532], [4.873, 11.69, 0.161], [12.629, 1.324, 7.385], [9.709, 8.057, 0.984], [5.548, 13.745, 10.77]], "Si": [[10.095, 11.708, 5.146], [2.063, 3.886, 4.469], [3.335, 11.883, 5.521], [1.283, 7.568, 9.331], [3.966, 5.951, 3.628], [4.219, 12.249, 11.869], [2.95, 12.878, 0.54]], "Te": [[9.131, 0.849, 8.991], [8.674, 4.411, 8.538], [13.636, 7.269, 7.324], [5.393, 5.833, 7.054], [8.525, 11.337, 9.86], [0.813, 2.324, 2.906], [11.927, 3.022, 0.058], [12.549, 0.099, 10.953], [8.16, 9.515, 7.815], [11.928, 10.715, 6.56], [8.196, 4.565, 4.503], [7.081, 13.159, 6.439], [0.076, 8.257, 1.099], [5.315, 6.367, 11.276], [12.22, 4.4, 5.329]]}}, "structure_relaxed_by_dft": {"cubic_cell_side_angstrom": 13.834, "positions_angstrom": {"As": [[12.305, 2.303, 3.637], [4.208, 1.93, 10.195], [5.876, 1.199, 0.59], [11.176, 13.736, 8.449], [6.918, 1.401, 2.844], [6.401, 5.155, 1.01], [11.737, 9.137, 4.732], [1.842, 5.238, 10.012], [6.792, 6.793, 12.997], [12.587, 0.323, 5.147], [7.797, 11.501, 6.26], [11.391, 5.865, 8.145], [2.892, 5.941, 12.118], [7.308, 6.093, 6.942], [13.469, 5.061, 11.138], [8.771, 7.326, 10.366]], "Sb": [[2.129, 8.511, 12.809], [11.852, 7.989, 13.074], [9.993, 0.38, 1.536], [9.797, 10.787, 0.107], [10.161, 2.098, 11.719], [3.542, 1.183, 6.539], [2.566, 10.914, 8.688], [2.771, 9.94, 2.381], [10.108, 5.635, 3.93], [0.365, 2.857, 12.436]], "Se": [[8.901, 2.654, 2.207], [2.378, 13.518, 12.153], [1.765, 3.118, 6.317], [10.008, 7.639, 5.579], [4.352, 3.648, 3.62], [11.047, 7.637, 9.721], [1.653, 9.817, 4.716], [4.487, 11.277, 6.983], [5.501, 2.826, 8.413], [7.827, 10.196, 12.272], [4.683, 11.346, 3.47], [5.015, 7.242, 4.971], [1.334, 11.894, 1.402], [5.745, 3.369, 13.416], [10.174, 0.293, 5.269], [8.821, 0.286, 13.038], [8.964, 5.979, 12.404], [1.857, 13.314, 5.387], [12.282, 3.974, 9.384], [2.015, 4.41, 13.773], [3.006, 8.38, 8.15], [10.358, 10.784, 3.613], [11.755, 10.488, 12.314], [4.251, 10.512, 10.597], [3.723, 0.936, 1.702], [0.426, 8.812, 10.858], [1.698, 5.921, 3.904], [2.565, 0.673, 8.878], [7.882, 13.027, 2.558], [4.446, 6.605, 1.38], [4.954, 11.754, 13.801], [12.897, 1.198, 7.373], [10.196, 8.456, 1.218], [5.815, 0.158, 10.764]], "Si": [[10.064, 11.87, 5.602], [2.115, 3.686, 4.144], [3.163, 11.488, 5.159], [1.296, 7.41, 9.257], [3.949, 5.898, 3.504], [4.377, 12.498, 11.701], [3.079, 12.98, 0.461]], "Te": [[9.01, 1.412, 8.665], [7.97, 5.056, 9.29], [13.576, 7.09, 7.295], [4.793, 5.474, 6.94], [8.53, 11.584, 10.266], [0.823, 2.26, 2.507], [11.763, 3.186, 0.025], [12.199, 0.367, 10.831], [7.863, 9.785, 8.237], [11.837, 10.662, 6.903], [8.097, 4.22, 5.301], [7.084, 13.817, 7.193], [0.284, 7.888, 0.962], [5.384, 5.744, 10.951], [12.344, 4.38, 5.17]]}}, "run_times": ["a learned potential's quench at 0.5 K/ps in LAMMPS, 4 melts to a run, 4 runs (399 to 401 atoms): 4,004 to 7,895 s each on 4 vCPUs (AMD EPYC, Intel Xeon).", "a learned potential's quench of 6 small cells in LAMMPS (79 atoms): 246 s on 4 vCPUs (AMD EPYC).", "r²SCAN-D3 relaxation, 6 runs (78 to 82 atoms): 124 to 296 s each on 16 vCPUs (AMD EPYC).", "r²SCAN-D3 single point, 6 runs (78 to 82 atoms): 8 to 16 s each on 16 vCPUs (AMD EPYC).", "HSE06 single point, 6 runs (78 to 82 atoms): 30 to 124 s each on 16 vCPUs (AMD EPYC, Intel Xeon)."]}